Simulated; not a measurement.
{"formula": "PuCoGa", "space_group": "P-62m", "property": "orbital make-up of the electronic states", "method": {"name": "r²SCAN, with Löwdin's projections of the states", "program": "our DFT code", "known_error": "In our tests on 61 crystals, our DFT code and VASP agreed within 0.05 eV on a centre and 1 point on a share nine times in ten, but another choice of orbitals often changes a share by 10 to 60% of itself, and typically moves a centre by 0.1 eV, or by 0.3 for an early metal's d and 0.7 for a metal's p."}, "notes": ["Our DFT code projects the states on free atoms' orbitals, made orthogonal by Löwdin's method, and our own script averages over energy, so counts and shares are approximate.", "A shell's centre is the mean energy of the middle 80% of its filled states, over all its element's atoms, and its marks are the means around their 10% and 90% points. Its count includes its share of the bonds, so a formally empty shell has one too.", "Energies are from the Fermi level, and states are counted down to −12 eV, or −17 for Pu 6d, Ga 4s and Ga 4p. A shell may have gaps between its marks, so its centre is a mean and needn't be a level. Weight in a distant band can pull a mark far out, and the centre too.", "In reality the 5f states of Pu are much changed by spin–orbit coupling and by correlation, which are left out, so their figures are only a rough guide.", "Densities of states are of both spins, and are converged to about 5%, except beside narrow peaks and in dips. Those at the Fermi level are averaged over about 0.1 eV, so beside a steep edge they take in its tail.", "The rest of the states lies in shells that aren't named, such as most elements' outer s, or in no orbital, as between the atoms. Most metals' empty p shells aren't projected on, so their neighbours' counts and shares take in part of that weight.", "The d shell of Pu is wide enough to take in part of the neighbours' states, so its weight in the filled states and at the Fermi level can be too high.", "The remaining notes are on the crystal's structure and ground state.", "r²SCAN puts the magnetic metals Cr, Fe and Co too low in energy beside many of their compounds, so one that has been made can seem unstable, most of all where that element is among its competing phases.", "A partly filled 5f shell has several states in r²SCAN, and a calculation can end in one that is up to 0.1 eV per atom above the lowest, with another gap and another ranking of the magnetic orders. In our tests, r²SCAN's volumes for metals with moments on plutonium ran from 6% too small to 10% too large.", "The ground state's moments on plutonium are the spins alone, without the orbital moments that spin–orbit coupling brings. The real moments on plutonium, and their order, may be quite different, and in many such metals they vanish.", "DFT can miss strong correlation in the 5f bands of plutonium, so the real states at the Fermi level may be quite different.", "r²SCAN can give a metal moments that are too large, or that the real one lacks, and can choose the wrong order."], "caution": "The crystal's structure or ground state is in some doubt; see the notes after the results.", "values": {"filled_shells": {"Pu 6d": {"electrons_per_atom": 2.7, "centre_eV": -2.77, "lower_mark_eV": -6.6, "upper_mark_eV": -0.6}, "Pu 5f": {"electrons_per_atom": 5.3, "centre_eV": -1.38, "lower_mark_eV": -2.2, "upper_mark_eV": -0.4}, "Co 3d": {"electrons_per_atom": 7.8, "centre_eV": -1.96, "lower_mark_eV": -3.1, "upper_mark_eV": -0.6}, "Ga 4s": {"electrons_per_atom": 1.0, "centre_eV": -6.61, "lower_mark_eV": -9.0, "upper_mark_eV": -2.6}, "Ga 4p": {"electrons_per_atom": 2.0, "centre_eV": -2.77, "lower_mark_eV": -6.3, "upper_mark_eV": -0.5}}, "states_at_the_fermi_level_per_eV_per_atom": 1.06, "mean_states_per_eV_per_atom_in_ranges_from_the_fermi_level": {"−1.5 to 0 eV": 1.51, "−0.3 to 0 eV": 0.99, "0 to 0.3 eV": 1.53, "0 to 1.5 eV": 1.04}, "shares_at_the_fermi_level_percent": {"Pu 5f": 48, "Co 3d": 25, "Pu 6d": 14, "Ga 4p": 9, "Ga 4s": 1, "the rest": 4}, "states_at_the_fermi_level_per_eV_per_atom_of_its_element": {"Pu 6d": 0.44, "Pu 5f": 1.52, "Co 3d": 0.79, "Ga 4s": 0.025, "Ga 4p": 0.29}}, "structure": {"cell": {"a": 6.713, "c": 3.989}, "sites": [["Pu", "3f", 0.4196, 0, 0], ["Co", "1a", 0, 0, 0], ["Co", "2d", "1/3", "2/3", 0.5], ["Ga", "3g", 0.7664, 0, 0.5]], "relaxed_in": "r²SCAN", "starting_structure": "a calculated one from the Open Quantum Materials Database"}, "ground_state": {"method": "r²SCAN", "program": "our DFT code", "energy_above_hull_meV_per_atom": 20, "magnetic_order": "ferrimagnetic"}, "notes_on_the_results": {"notes": ["Within 1.5 eV of the Fermi level the density of states, per eV and atom and averaged over about 0.1 eV, is highest (2.51) at the lower end of that range. Within 1.5 eV of the Fermi level it is lowest (0.53) at the upper end of that range.", "The remaining notes are on the crystal's structure and ground state.", "The crystal lies 20 meV per atom above another structure of this formula, one built by analogy with a form of CeCoGa, in space group C2/m.", "A distortion to a lower symmetry strains the crystal by up to 0.8% and shifts atoms by up to 0.06 Å, which is averaged out in the structure that is given."]}, "run_times": {"this_property": ["Our DFT code, r²SCAN single point with density of states, with its SCF unconverged (18 atoms, 6×6×6 k-mesh, 11×11×11 k-mesh for the density of states, spin-polarised): 13 min on 16 vCPUs (AMD EPYC).", "Our DFT code, r²SCAN single point with density of states (18 atoms, 6×6×6 k-mesh, 11×11×11 k-mesh for the density of states, spin-polarised): 13 min on 32 vCPUs (AMD EPYC).", "Together these used 10 vCPU-hours."]}}